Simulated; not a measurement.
{"material": "amorphous SiO₂/largely crystalline HfO₂ with an oxide layer of 75% Na and 25% In", "family": "dipole layers between amorphous silica and largely crystalline hafnia", "design": {"dopant": "In", "codopant": "Na", "share": 75}, "added_cations_1e14_per_cm2": {"In": 1.81, "Na": 5.44}, "method": "Learned potentials made this structure. NEP89 quenched the two films, and PET-MAD relaxed them, and then, with every mass set to 25 u, melted the middle of the stack at 5000 K, held it at 3200 K for 4.5 ps, cooled it to 1400 K in 9 ps and then to 100 K, and relaxed it. r²SCAN at 500 eV (PAW, Γ point, dipole correction) then relaxed it for up to 12 steps, towards 0.12 eV/Å. Atoms tagged 0 stayed where the potentials put them, and those tagged 2 moved as one body. The undoped stacks' and crystalline oxides' values were calculated beforehand in the DFT code, with the same PAW files. A threshold shift is the vacuum step of a blank, which is the same stack with a layer of HfO₂, less this stack's.", "check_against_measurements": "This method missed its check: for six elements, differences between mean shifts were 0.32 V off, where 0.25 was allowed and predicting no change gives 0.44. That supports a large change's direction, and not its size. The other quantities are unchecked. No measured shift was compared for In. No measured shift was compared for Na.", "limits": "There is no silicon channel, gate metal or fixed charge, and the layer was put at the interface by hand. The potentials have no explicit long-range electrostatics. PET-MAD's energies favour large dipoles more than r²SCAN's do, so it probably exaggerates differences between layers. The slab's free faces can set its gap. The melt's height is fixed by an assumed volume for each oxide, which the added thickness mostly repeats.", "note": "This is one small glass. Its step scatters from glass to glass by 0.6 to 1.2 V, depending on the layer, so only the mean of many is a prediction. A state's shares are as the DFT code divides it among the atoms, and another division would give other shares.", "zero_of_the_shifts": "The blank only adds HfO₂ to HfO₂, which should shift nothing, yet its vacuum step lies 0.26 ± 0.05 V from that of the stack with no layer, for an unknown cause. So the zero of these shifts is unsure by about that much, and those from the blank were mostly more negative than the measured ones.", "threshold_shift_of_all_cells_V": {"mean": -1.382, "standard_error": 0.087, "cells": 126, "mean_from_the_stack_with_no_layer": -1.115}, "r2SCAN": {"vacuum_step_hafnia_less_silica_eV": -0.351, "slab_gap_eV": 3.765, "highest_filled_state_shares": {"Si": 0.03, "O": 0.95, "Hf": 0.0, "Na": 0.02, "In": 0.0}, "lowest_empty_state_shares": {"Si": 0.05, "O": 0.55, "Hf": 0.05, "Na": 0.04, "In": 0.3}, "threshold_shift_V": -1.624, "largest_force_left_eV_per_angstrom": 0.084, "dopants": {"In": {"effective_coordination_number": 4.07, "oxygen_bond_angstrom": 2.077, "share_of_its_oxygens_on_Si": 0.56, "share_of_its_oxygens_on_Hf": 0.67}, "Na": {"effective_coordination_number": 4.09, "oxygen_bond_angstrom": 2.346, "share_of_its_oxygens_on_Si": 0.88, "share_of_its_oxygens_on_Hf": 0.21}}, "Si_O_Si_bridges": 42, "oxygens_on_one_Si": 12, "O_O_bonds": 0}, "structure_from_the_learned_potentials": {"cell_angstrom": [10.5, 10.5, 28.0], "elements": "Si Si O O O Si O Si Si O O Si O O Si O O O O O O Si O O Si Si Si Si O O O Si O O O O Si O Si O O O O O Si O O O Si O O Si O Si O O Si O O O Si O Si O O O O O Si O Si O O O O Hf O Hf O Hf O O Hf O Hf Hf O O Hf O O O Hf O Hf O Hf O O O Hf O Hf O Hf Hf O Hf O O O O O O O O O O O O Hf O O O O Hf Hf O O Hf O O O Hf Hf Hf O Hf O O Hf O O O Na O Na Na In Na O O Na O Na O In O", "tags": "01101100010001111011011010111101100111011111110010010011101000001100010021211111222212222112121221111122111221211121212122121212122221222111221111111111111111", "positions_angstrom": [[5.265, 9.789, 6.073], [7.507, 5.83, 9.138], [0.174, 7.361, 13.154], [4.364, 3.748, 6.478], [8.549, 5.258, 10.234], [10.496, 8.546, 14.283], [2.082, 4.79, 7.129], [4.171, 7.804, 8.087], [0.012, 1.104, 6.8], [6.444, 9.237, 11.137], [4.382, 6.175, 7.806], [0.307, 8.926, 5.809], [2.952, 1.602, 7.283], [7.792, 3.113, 12.17], [1.169, 6.41, 12.299], [5.413, 3.439, 15.617], [6.784, 5.517, 14.952], [5.263, 8.869, 7.451], [10.0, 3.132, 10.775], [9.12, 0.817, 11.507], [6.665, 4.502, 8.599], [3.628, 8.024, 11.219], [1.804, 2.929, 9.009], [0.81, 10.486, 5.912], [10.426, 0.564, 12.53], [8.231, 9.89, 6.046], [2.48, 5.451, 14.891], [6.387, 7.673, 11.402], [2.125, 3.951, 15.431], [3.523, 9.532, 11.767], [0.596, 0.721, 8.298], [5.427, 4.764, 14.648], [7.38, 9.773, 17.322], [3.448, 6.298, 5.437], [4.139, 8.991, 5.147], [6.556, 6.848, 9.952], [2.701, 0.407, 11.391], [5.451, 4.198, 13.119], [2.056, 1.378, 8.616], [1.788, 6.619, 15.74], [9.394, 8.322, 9.558], [1.921, 5.424, 13.328], [5.598, 3.107, 10.85], [6.12, 1.647, 13.342], [10.027, 4.64, 10.194], [3.275, 1.61, 12.16], [1.498, 8.148, 5.018], [10.365, 4.466, 8.605], [8.652, 2.302, 11.068], [6.758, 9.815, 5.387], [2.825, 8.132, 7.228], [6.345, 3.118, 9.42], [8.307, 6.558, 7.898], [2.994, 7.885, 5.621], [3.83, 8.107, 9.602], [2.787, 0.465, 9.705], [6.158, 2.973, 12.381], [8.932, 0.849, 6.437], [0.483, 5.526, 11.13], [9.318, 9.075, 5.119], [3.603, 5.219, 6.698], [0.397, 2.699, 6.69], [4.455, 2.186, 7.085], [5.073, 0.924, 6.248], [7.701, 2.194, 9.694], [2.194, 7.335, 11.448], [5.297, 2.321, 8.484], [10.45, 8.149, 7.227], [1.056, 3.74, 7.798], [4.85, 7.25, 11.898], [9.045, 8.014, 8.056], [8.076, 9.159, 7.479], [2.032, 5.722, 22.922], [3.95, 7.294, 17.107], [9.027, 5.722, 22.919], [8.905, 8.539, 17.438], [7.456, 7.286, 12.547], [3.844, 6.104, 18.788], [1.31, 9.078, 15.042], [7.162, 0.661, 18.808], [9.02, 2.912, 22.978], [2.026, 0.471, 22.928], [0.278, 1.763, 22.556], [0.282, 0.51, 20.973], [9.139, 3.293, 17.553], [9.034, 9.601, 21.459], [9.032, 0.473, 22.93], [0.278, 3.236, 21.17], [3.779, 7.012, 22.555], [3.704, 9.758, 17.199], [5.518, 4.638, 19.335], [5.529, 8.162, 22.982], [7.284, 5.889, 18.775], [5.525, 0.471, 22.915], [2.187, 8.322, 16.802], [7.287, 0.504, 20.972], [2.03, 4.349, 21.451], [9.07, 4.594, 19.37], [1.999, 4.562, 19.288], [2.033, 10.244, 19.345], [5.381, 3.254, 17.764], [5.523, 9.776, 19.186], [9.025, 4.347, 21.453], [7.265, 5.758, 20.973], [0.312, 5.853, 18.923], [3.872, 0.503, 18.818], [8.912, 1.748, 18.812], [5.522, 4.352, 21.455], [2.032, 2.914, 22.979], [5.608, 7.11, 18.96], [2.029, 8.164, 22.981], [9.27, 8.126, 15.334], [3.488, 2.131, 17.709], [7.299, 7.209, 17.122], [7.284, 8.482, 21.17], [5.507, 1.843, 19.281], [5.525, 5.72, 22.933], [8.994, 9.759, 19.304], [3.767, 0.502, 20.967], [0.295, 9.447, 17.423], [5.53, 9.593, 21.452], [5.522, 2.912, 22.979], [6.52, 1.635, 17.096], [3.78, 8.478, 21.162], [0.192, 4.625, 17.328], [3.774, 1.762, 22.549], [2.058, 3.548, 17.386], [3.776, 3.226, 21.154], [7.306, 4.253, 17.554], [7.279, 7.011, 22.557], [0.282, 8.482, 21.16], [0.284, 5.759, 20.968], [7.272, 3.232, 21.16], [0.174, 0.431, 18.838], [0.282, 7.016, 22.551], [2.031, 9.6, 21.453], [3.784, 5.755, 20.971], [5.564, 8.53, 17.254], [0.688, 2.003, 17.64], [1.846, 7.158, 18.542], [7.275, 1.765, 22.551], [9.034, 8.162, 22.982], [3.826, 4.651, 17.446], [9.194, 7.056, 18.754], [6.854, 10.268, 9.289], [5.844, 8.743, 15.277], [2.03, 3.082, 13.139], [1.008, 8.974, 9.522], [7.254, 7.426, 14.607], [8.771, 8.925, 11.54], [9.853, 9.778, 13.404], [0.321, 1.764, 13.422], [0.308, 1.062, 15.469], [8.891, 2.444, 15.802], [5.272, 10.073, 13.175], [1.102, 10.474, 11.538], [7.024, 2.084, 15.142], [4.08, 5.649, 14.765]]}, "structure_after_r2SCAN": {"cell_angstrom": [10.5, 10.5, 28.0], "elements": "Si Si O O O Si O Si Si O O Si O O Si O O O O O O Si O O Si Si Si Si O O O Si O O O O Si O Si O O O O O Si O O O Si O O Si O Si O O Si O O O Si O Si O O O O O Si O Si O O O O Hf O Hf O Hf O O Hf O Hf Hf O O Hf O O O Hf O Hf O Hf O O O Hf O Hf O Hf Hf O Hf O O O O O O O O O O O O Hf O O O O Hf Hf O O Hf O O O Hf Hf Hf O Hf O O Hf O O O Na O Na Na In Na O O Na O Na O In O", "tags": "01101100010001111011011010111101100111011111110010010011101000001100010021211111222212222112121221111122111221211121212122121212122221222111221111111111111111", "positions_angstrom": [[5.265, 9.789, 6.073], [7.492, 5.834, 9.129], [0.121, 7.422, 13.058], [4.364, 3.748, 6.478], [8.53, 5.268, 10.225], [10.447, 8.572, 14.226], [2.082, 4.79, 7.129], [4.171, 7.804, 8.087], [0.012, 1.104, 6.8], [6.446, 9.216, 11.145], [4.382, 6.175, 7.806], [0.307, 8.926, 5.809], [2.952, 1.602, 7.283], [7.734, 3.114, 12.155], [1.135, 6.461, 12.239], [5.285, 3.435, 15.545], [6.726, 5.46, 14.868], [5.263, 8.869, 7.451], [9.97, 3.163, 10.788], [9.096, 0.829, 11.462], [6.665, 4.502, 8.599], [3.619, 8.047, 11.204], [1.804, 2.927, 9.007], [0.81, 10.486, 5.912], [10.394, 0.588, 12.494], [8.231, 9.89, 6.046], [2.419, 5.489, 14.832], [6.368, 7.65, 11.389], [2.059, 3.981, 15.341], [3.512, 9.548, 11.768], [0.596, 0.721, 8.298], [5.339, 4.757, 14.576], [7.301, 9.793, 17.226], [3.448, 6.298, 5.437], [4.139, 8.991, 5.147], [6.525, 6.847, 9.926], [2.68, 0.416, 11.385], [5.355, 4.187, 13.052], [2.056, 1.378, 8.616], [1.719, 6.651, 15.68], [9.382, 8.337, 9.557], [1.874, 5.475, 13.267], [5.565, 3.112, 10.812], [6.05, 1.631, 13.284], [10.006, 4.656, 10.181], [3.24, 1.649, 12.12], [1.498, 8.148, 5.018], [10.365, 4.466, 8.605], [8.625, 2.324, 11.066], [6.758, 9.815, 5.387], [2.825, 8.132, 7.228], [6.339, 3.121, 9.405], [8.307, 6.558, 7.898], [2.994, 7.885, 5.621], [3.83, 8.13, 9.592], [2.771, 0.455, 9.703], [6.092, 2.962, 12.343], [8.932, 0.849, 6.437], [0.462, 5.57, 11.078], [9.318, 9.075, 5.119], [3.603, 5.219, 6.698], [0.397, 2.699, 6.69], [4.455, 2.186, 7.085], [5.073, 0.924, 6.248], [7.699, 2.212, 9.679], [2.17, 7.377, 11.398], [5.297, 2.321, 8.484], [10.45, 8.149, 7.227], [1.056, 3.74, 7.798], [4.826, 7.248, 11.879], [9.045, 8.014, 8.056], [8.076, 9.159, 7.479], [1.931, 5.769, 22.815], [3.861, 7.339, 17.025], [8.927, 5.769, 22.811], [8.827, 8.576, 17.356], [7.434, 7.22, 12.518], [3.758, 6.149, 18.694], [1.278, 9.099, 14.951], [7.061, 0.69, 18.711], [8.92, 2.96, 22.871], [1.926, 0.518, 22.821], [0.178, 1.81, 22.449], [0.182, 0.557, 20.865], [9.068, 3.322, 17.46], [8.933, 9.648, 21.351], [8.932, 0.52, 22.823], [0.177, 3.283, 21.063], [3.679, 7.059, 22.447], [3.63, 9.804, 17.084], [5.416, 4.69, 19.231], [5.428, 8.209, 22.874], [7.2, 5.907, 18.66], [5.424, 0.518, 22.807], [2.106, 8.375, 16.728], [7.186, 0.552, 20.865], [1.93, 4.396, 21.344], [8.985, 4.625, 19.257], [1.893, 4.598, 19.187], [1.938, 10.268, 19.226], [5.26, 3.28, 17.686], [5.426, 9.81, 19.082], [8.924, 4.394, 21.345], [7.165, 5.805, 20.865], [0.22, 5.895, 18.82], [3.78, 0.539, 18.712], [8.802, 1.775, 18.707], [5.422, 4.399, 21.348], [1.931, 2.961, 22.872], [5.544, 7.148, 18.832], [1.929, 8.211, 22.873], [9.237, 8.115, 15.266], [3.369, 2.174, 17.64], [7.236, 7.22, 16.992], [7.183, 8.529, 21.062], [5.411, 1.889, 19.205], [5.424, 5.767, 22.826], [8.905, 9.794, 19.196], [3.667, 0.55, 20.86], [0.2, 9.503, 17.308], [5.43, 9.64, 21.344], [5.421, 2.959, 22.872], [6.336, 1.6, 17.005], [3.68, 8.525, 21.054], [0.102, 4.674, 17.219], [3.674, 1.81, 22.441], [1.955, 3.595, 17.298], [3.676, 3.273, 21.046], [7.206, 4.248, 17.471], [7.178, 7.058, 22.449], [0.182, 8.529, 21.052], [0.183, 5.806, 20.86], [7.171, 3.279, 21.052], [0.075, 0.469, 18.737], [0.182, 7.063, 22.443], [1.93, 9.647, 21.346], [3.683, 5.802, 20.863], [5.48, 8.561, 17.149], [0.575, 2.058, 17.562], [1.75, 7.201, 18.456], [7.174, 1.812, 22.443], [8.934, 8.209, 22.875], [3.722, 4.7, 17.357], [9.098, 7.091, 18.664], [7.012, 10.264, 9.346], [5.788, 8.726, 15.173], [2.003, 3.117, 13.098], [0.998, 8.989, 9.521], [7.216, 7.374, 14.583], [8.778, 8.857, 11.569], [9.797, 9.825, 13.385], [0.281, 1.809, 13.362], [0.216, 1.094, 15.401], [8.788, 2.432, 15.736], [5.258, 10.042, 13.187], [1.083, 10.472, 11.535], [6.912, 2.092, 15.095], [4.021, 5.682, 14.696]]}, "run_times": ["melt and quench of 2 cells with the learned potential PET-MAD, 64 runs (158 atoms): 2,750 to 7,012 s each on 4 vCPUs (AMD EPYC, Intel Xeon).", "r²SCAN relaxation, 126 runs (158 atoms): 117 to 786 s each on 16 vCPUs (AMD EPYC, Intel Xeon).", "HSE06 single point, 4 runs (158 atoms): 365 to 646 s each on 16 vCPUs (AMD EPYC)."]}